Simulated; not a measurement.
{"formula": "AgInSnSe4", "space_group": "Imma", "property": "effective masses", "method": {"name": "r²SCAN+rVV10 without spin–orbit coupling or phonons, as the bare bands' conductivity masses, averaged over each edge's carriers at 300 K", "program": "The DFT code and BoltzTraP2 26.3.1"}, "notes": ["A carrier's mass is the harmonic mean over directions.", "The distance to the next band is the least at one k-point, among the states within 0.1 eV of the edge.", "A density-of-states mass gives the effective density of states at 300 K, and can lie under the conductivity mass where a band isn't parabolic.", "Coordinates of k are in the reciprocal axes of the conventional cell.", "The remaining notes are on the crystal's structure and ground state.", "r²SCAN+rVV10 puts Cu's and Ag's filled d levels too high, so such a compound's gap is typically 0.6 to 1.1 eV too narrow, and can close."], "caution": "Some of these results are doubtful; see the notes after them.", "values": {"electron_mass_mₑ": 0.092, "electron_masses_by_direction_mₑ": {"along a": 0.079, "along c": 0.091, "along b": 0.11}, "electron_density_of_states_mass_mₑ": 0.081, "effective_density_of_conduction_states_at_300_K_per_cm3": 5.8e+17, "conduction_bottom_at": "Γ", "distance_to_the_next_conduction_band_eV": 0.34, "hole_mass_mₑ": 0.71, "hole_masses_by_direction_mₑ": {"along b": 0.6, "along a": 0.71, "along c": 0.85}, "hole_density_of_states_mass_mₑ": 3.9, "effective_density_of_valence_states_at_300_K_per_cm3": 1.9e+20, "valence_top_at": "near k = (0.48, 0, 0)", "distance_to_the_next_valence_band_eV": 0.06}, "structure": {"cell": {"a": 7.981, "b": 8.007, "c": 11.278}, "sites": [["Ag", "4e", 0, 0.25, 0.6331], ["In", "4c", 0.25, 0.25, 0.25], ["Sn", "4a", 0, 0, 0], ["Se", "8h", 0, 0.0168, 0.2386], ["Se", "8i", 0.2349, 0.25, 0.004]], "relaxed_in": "r²SCAN+rVV10", "starting_structure": "a calculated one from the Alexandria database"}, "ground_state": {"method": "r²SCAN+rVV10", "program": "dft", "energy_above_hull_meV_per_atom": 0, "magnetic_order": "none"}, "notes_on_the_results": {"notes": ["HSE06 puts the valence top near k = (0, 0.56, 0), so the holes' masses may differ from these.", "The gap of these bands, 0.28 eV, is well under HSE06's with spin–orbit coupling, 0.62, so a light band's mass is probably too light."], "on_the_method": {"known_error": "These bands' gap is far from HSE06's, which our tests don't cover, and a light band's mass can then be off by a factor of two or more."}}, "run_times": {"this_property": ["r²SCAN+rVV10 single point with band energies, 6 runs (14 atoms, 4×4×4 k-mesh): from 9 s (bands at 33 k-points) to 39 s (bands at 320 k-points) on 16 vCPUs (AMD EPYC), summing to 2.5 min.", "r²SCAN+rVV10 single point with band energies (14 atoms, 4×4×4 k-mesh, bands at 1 k-point): 19 s on 4 vCPUs (AMD EPYC).", "BoltzTraP2, band interpolation and Boltzmann transport (14 atoms, 9 bands, 731 irreducible k-points): 18 s on 4 vCPUs (AMD EPYC).", "Together these used 43 vCPU-minutes."]}}